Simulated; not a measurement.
{"formula": "CdAl4As4Se", "space_group": "R3m", "property": "surface energy and band edges", "of": {"face": "(1 1 -2 0)", "termination": "CdAl4As4Se, with CdAl4As4Se at 2.02 Å beneath it as cut"}, "method": {"name": "r²SCAN on a slab, with HSE06 for the band edges that are marked so", "program": "dft", "known_error": "In our tests on ten faces, ionisation energies were on average 0.4 eV off in HSE06 and 0.8 in r²SCAN, and up to 1.1 and 1.7 too low (MgO), and seven faces' affinities 0.3 and 0.4 eV off on average, and up to 0.9 and 1.2; the surface energy is untested."}, "notes": ["The band edges are the crystal's own, and leave out the face's states in the gap.", "The cut breaks 6.8 Al–As (2.46 to 2.47 Å) and 1.7 Cd–Se (2.65 Å) bonds per nm², for the two new faces together.", "The slab is bare and stoichiometric. A learned potential (PET-OMat) chose its cut and starting positions, from which r²SCAN relaxed it, with its middle held. A reconstruction may have been missed.", "The remaining notes are on the crystal's structure and ground state.", "The gap in r²SCAN is typically 20 to 30% too narrow, by our tests."], "structure": {"cell": {"a": 4.05, "c": 50.354}, "sites": [["Cd", "3a", 0, 0, 0], ["Al", "3a", 0, 0, 0.1964], ["Al", "3a", 0, 0, 0.4], ["Al", "3a", 0, 0, 0.5944], ["Al", "3a", 0, 0, 0.7982], ["As", "3a", 0, 0, 0.0512], ["As", "3a", 0, 0, 0.2455], ["As", "3a", 0, 0, 0.4491], ["As", "3a", 0, 0, 0.8473], ["Se", "3a", 0, 0, 0.642]], "relaxed_in": "r²SCAN", "starting_structure": "a calculated one, made by putting other elements into a structure from the Materials Project or the Crystallography Open Database and relaxing it with the learned potential PET-OMat", "slab": {"atoms": 90, "thickness_A": 18.2, "surface_cell": {"a": 7.02, "b": 16.95, "gamma": 82.1}}}, "values": {"surface_energy_J_per_m2": 0.71, "ionisation_energy_eV": 5.59, "electron_affinity_eV": 3.65, "ionisation_energy_hse06_eV": 5.79, "electron_affinity_hse06_eV": 3.55, "gap_at_face_eV": 1.48, "empty_surface_states_below_conduction_bottom_eV": 0.46, "tensile_surface_stress_averaged_over_directions_N_per_m": 0.7, "outer_atoms_move_out_from_slab_middle_A": {"Al": -0.52, "As": 0.17, "Cd": -0.21, "Se": 0.45}}, "ground_state": {"method": "r²SCAN", "program": "dft", "energy_above_hull_meV_per_atom": 11, "magnetic_order": "none"}, "run_times": {"this_property": ["The learned potential PET-OMat, first guess at the structure, which DFT may not use (10 atoms): 8 s on 4 vCPUs (Intel Xeon).", "The learned potential PET-OMat, screening and relaxations of candidate slabs, 5 runs (at most 128 atoms): from 35 s (1 face) to 7.0 min (14 faces) on 16 vCPUs, summing to 11 min.", "r²SCAN relaxation in a fixed cell, 4 runs (cell with vacuum): from 28 s (60 atoms, 3 k-points, 4 steps) to 98 s (80 atoms, 6 k-points, 5 steps) on 16 vCPUs (AMD EPYC), summing to 3.9 min.", "r²SCAN single point, 23 runs: from 22 s (50 atoms, 4 k-points, cell with vacuum) to 12 min (100 atoms, 28 k-points, cell with vacuum) on 16 vCPUs, summing to 47 min.", "r²SCAN single point, 9 runs: from 15 s (10 atoms, 72 k-points) to 50 s (60 atoms, 2 k-points, cell with vacuum) on 4 vCPUs (AMD EPYC), summing to 4.1 min.", "r²SCAN single point with band energies, 2 runs (cell with vacuum): 2.6 min (90 atoms, 6 k-points, bands at 17 k-points) and 2.8 min (80 atoms, 7 k-points, bands at 15 k-points) on 16 vCPUs (AMD EPYC).", "r²SCAN single point with band energies, 2 runs (10 atoms, bands at 1 k-point): 7 s (49 k-points) and 7 s (25 k-points) on 4 vCPUs (AMD EPYC).", "HSE06 single point with band energies (10 atoms, 49 k-points, bands at 1 k-point): 20 s on 16 vCPUs (AMD EPYC).", "HSE06 single point, 2 runs (cell with vacuum): 1.9 min (60 atoms, 2 k-points) and 3.0 min (50 atoms, 4 k-points) on 16 vCPUs (AMD EPYC).", "Together these used 20 vCPU-hours.", "These runs were for 8 cuts of its faces together."]}}